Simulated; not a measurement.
{"material": "amorphous Hf₇₅Y₂₀Si₅ oxynitride with 35% N", "family": "amorphous high-κ oxides", "design": {"base": "Hf", "second": "Y", "second_percent": 20, "third": "Si", "third_percent": 5, "fourth": null, "fourth_percent": 0, "nitrogen": 35}, "nominal_atomic_percent": {"Hf": 28.66, "N": 21.63, "O": 40.16, "Si": 1.91, "Y": 7.64}, "method": "One cell of this glass, which learned potentials quenched from the melt and DFT then relaxed. One cell's values scatter about the glass's. Springs kept the hot anions from pairing. So fast a quench leaves more disorder than a real glass has, and the composition may really crystallise or unmix. VASP then calculated the cells in r²SCAN+rVV10 at one k-point, without spin. A cell counts as relaxed if no force is over 0.15 eV/Å. A learned potential proposes how the ions follow a strain or a field, and directions in which it slides are pinned. That can leave one cell's modulus a fifth too high. The moduli are Voigt's averages, an upper bound. Neighbours are counted within 1.32 times the cation's usual distance to its three nearest anions, and their means are over the cations. The mean bond length averages each kind of bond's median. The formation energy is from the elements' crystals and molecules, whose runs had their own cutoff and k-meshes, with no correction. The electrons' responses are plain r²SCAN's. The spectrum is of independent electrons on a finer mesh, with the empty bands raised by HSE06's shift. Tauc's line is fitted where α is 30,000 to 200,000 per cm, and no gap is given where it ends well below the cells' lowest transitions. The index is at 633 nm, from ε∞ in a finite field, with that spectrum's dispersion.", "check_against_measurements": {"summary": "Against measurements on dense films and bulk glasses of oxides and oxynitrides, this method's mean error, and its root-mean-square error in a change, were: density 1% low and 5% (45 cases); Young's modulus 18% low and 21% (29 cases); index 1% high and 3% (34 cases); dielectric constant κ 3% low and 37% (76 cases); Tauc gap 13% low and 23% (31 cases, and 1 with no value). Over amorphous materials of all sorts, they were 1% high and 2% for 50 bond lengths, and 1% high and 13% for 53 coordination numbers. No formation energy or thermal conductivity was compared.", "properties": {"density": {"bar": "met", "least_change_taken_as_resolved": "12%"}, "Young's modulus": {"bar": "missed, with an error in a change of 21% (23% among films), against a bar of 11% and 64% for predicting no change", "least_change_taken_as_resolved": "26%"}, "refractive index": {"bar": "missed, with an error in a change of 4.1% among films, against a bar of 3.5% and 19% for predicting no change", "least_change_taken_as_resolved": "7%"}, "dielectric constant κ": {"bar": "missed, with an error in a change of 37% (45% among films), against a bar of 15% and 90% for predicting no change", "least_change_taken_as_resolved": "57%"}, "Tauc gap": {"bar": "missed, with an error in a change of 23%, against a bar of 9% and 39% for predicting no change", "least_change_taken_as_resolved": "26%"}, "mean bond length": {"bar": "missed, with an error in a change of 2.7% among films, against a bar of 2% and 22% for predicting no change", "least_change_taken_as_resolved": "4%"}, "mean coordination number": {"bar": "missed, with an error in a change of 13% (15% among films), against a bar of 10% and 69% for predicting no change", "least_change_taken_as_resolved": "17%"}}}, "atoms_in_the_cell": {"Hf": 29, "N": 22, "O": 41, "Si": 2, "Y": 8}, "density_g_per_cm3": 8.702, "youngs_modulus_gpa": 163.366, "mean_coordination": 6.128, "mean_bond_length_angstrom": 2.168, "formation_energy_ev_per_atom": -2.988, "static_dielectric_constant": 24.031, "refractive_index": 2.314, "tauc_gap_ev": 3.364, "bulk_modulus_gpa": 134.149, "shear_modulus_gpa": 62.977, "electronic_dielectric_constant": 5.083, "hse06_gap_between_levels_at_gamma_ev": 3.614, "failures": [], "structure_from_the_learned_potential": {"cubic_cell_side_angstrom": 10.984, "positions_angstrom": {"Hf": [[3.604, 0.407, 9.523], [10.619, 10.795, 9.484], [0.04, 9.792, 4.111], [7.984, 8.87, 4.811], [1.638, 10.034, 1.118], [5.934, 5.906, 9.669], [1.357, 2.547, 8.581], [0.321, 4.651, 6.533], [5.618, 6.564, 5.079], [10.463, 5.914, 3.743], [0.687, 1.911, 0.632], [8.017, 3.509, 5.577], [8.381, 8.425, 9.795], [0.298, 2.291, 3.677], [3.939, 3.512, 0.152], [10.363, 0.813, 6.471], [4.793, 8.542, 8.758], [7.21, 6.63, 1.991], [2.577, 1.902, 5.78], [9.08, 10.222, 1.214], [3.653, 1.323, 2.489], [2.377, 10.02, 6.71], [2.551, 7.037, 5.905], [10.365, 7.544, 1.096], [7.401, 0.869, 3.606], [3.74, 7.128, 0.867], [10.623, 8.236, 6.585], [6.46, 0.275, 10.514], [4.508, 4.219, 7.041]], "N": [[8.301, 8.18, 0.93], [0.455, 9.821, 7.767], [3.108, 5.252, 0.918], [10.943, 9.336, 2.123], [7.057, 2.923, 3.73], [1.465, 0.959, 2.2], [9.672, 7.519, 4.809], [3.922, 5.438, 5.47], [6.638, 7.776, 8.973], [6.879, 3.068, 7.345], [4.84, 9.891, 10.28], [1.529, 0.251, 10.36], [5.465, 1.243, 8.914], [2.066, 3.022, 10.438], [2.451, 0.997, 7.686], [1.381, 8.682, 5.241], [5.067, 3.942, 9.396], [0.792, 0.503, 4.961], [4.586, 3.241, 2.211], [8.16, 10.399, 9.887], [10.419, 1.62, 8.386], [10.468, 9.059, 10.551]], "O": [[7.396, 2.439, 10.129], [6.891, 7.917, 6.12], [10.851, 6.468, 10.455], [3.36, 10.157, 2.128], [7.821, 5.305, 9.378], [0.304, 4.292, 8.521], [9.992, 0.826, 0.312], [9.405, 7.744, 8.1], [8.669, 10.142, 3.272], [2.124, 8.205, 0.26], [9.321, 4.607, 6.919], [7.242, 5.361, 5.372], [4.28, 10.192, 7.656], [5.594, 5.882, 7.481], [7.423, 0.652, 1.417], [10.028, 4.097, 4.507], [0.708, 3.552, 2.143], [7.047, 4.434, 1.498], [1.278, 5.596, 4.855], [5.687, 5.442, 3.274], [4.245, 8.132, 5.487], [0.701, 6.383, 2.222], [3.533, 0.083, 5.228], [5.397, 0.518, 3.183], [4.118, 1.387, 0.409], [0.546, 2.673, 6.009], [5.786, 6.667, 0.61], [0.825, 6.624, 7.178], [9.564, 1.684, 2.845], [4.518, 2.52, 5.95], [9.139, 6.033, 2.2], [3.808, 7.347, 2.845], [9.599, 9.939, 5.764], [6.786, 10.577, 5.147], [6.596, 7.928, 3.51], [10.148, 3.444, 0.008], [4.038, 6.935, 9.712], [2.798, 8.168, 7.692], [2.49, 3.755, 7.203], [8.78, 1.568, 5.496], [2.523, 2.697, 3.909]], "Si": [[6.256, 2.75, 8.917], [6.06, 3.9, 2.741]], "Y": [[0.923, 4.884, 0.403], [3.13, 4.902, 3.262], [5.533, 0.731, 6.629], [8.492, 2.761, 1.206], [4.544, 9.395, 3.732], [1.092, 7.866, 9.293], [7.839, 6.331, 7.324], [9.181, 3.582, 8.974]]}}, "structure_relaxed_by_dft": {"cubic_cell_side_angstrom": 10.964, "positions_angstrom": {"Hf": [[3.669, 0.398, 9.534], [10.466, 10.834, 9.427], [1.312, 10.113, 3.718], [7.974, 8.851, 4.832], [1.446, 9.956, 0.8], [6.009, 5.873, 9.576], [1.363, 2.416, 8.682], [0.467, 4.681, 6.751], [5.623, 6.518, 5.128], [10.367, 5.845, 3.845], [0.643, 1.954, 0.729], [8.028, 3.473, 5.495], [8.466, 8.337, 9.795], [0.172, 2.353, 3.734], [3.916, 3.534, 0.157], [10.221, 0.678, 6.413], [4.876, 8.518, 8.66], [7.164, 6.631, 2.012], [2.475, 1.952, 5.771], [9.128, 10.251, 1.351], [3.608, 1.359, 2.505], [2.424, 10.019, 6.766], [2.567, 7.034, 5.931], [10.336, 7.553, 1.258], [7.289, 0.807, 3.571], [3.789, 7.12, 0.765], [10.618, 8.35, 6.408], [6.562, 0.198, 10.457], [4.507, 4.178, 7.027]], "N": [[8.303, 8.217, 0.975], [0.474, 9.878, 7.732], [3.073, 5.279, 0.865], [10.947, 9.379, 2.287], [6.973, 2.884, 3.71], [1.427, 0.9, 2.247], [9.467, 7.299, 5.025], [3.88, 5.403, 5.471], [6.748, 7.768, 8.933], [6.848, 2.998, 7.319], [4.887, 9.834, 10.253], [1.466, 0.435, 10.233], [5.498, 1.22, 8.954], [2.052, 3.039, 10.515], [2.559, 1.02, 7.682], [1.452, 8.681, 5.262], [5.074, 3.923, 9.373], [0.707, 0.604, 5.008], [4.499, 3.268, 2.226], [8.267, 10.349, 9.757], [10.385, 1.638, 8.278], [10.625, 9.159, 10.7]], "O": [[7.437, 2.43, 10.096], [6.833, 7.909, 6.142], [10.698, 6.55, 10.528], [2.95, 9.932, 2.395], [7.915, 5.328, 9.296], [0.369, 4.29, 8.71], [9.968, 0.841, 0.306], [9.603, 7.739, 8.151], [8.38, 10.062, 3.23], [2.237, 8.258, 0.059], [9.412, 4.528, 6.866], [7.233, 5.29, 5.382], [4.367, 10.196, 7.587], [5.658, 5.84, 7.419], [7.393, 0.656, 1.355], [9.789, 3.974, 4.26], [0.734, 3.574, 2.172], [6.985, 4.413, 1.483], [1.212, 5.555, 4.907], [5.69, 5.434, 3.298], [4.246, 8.105, 5.468], [0.67, 6.351, 2.31], [3.271, 0.024, 5.029], [5.305, 0.435, 3.03], [4.026, 1.355, 0.448], [0.529, 2.828, 5.892], [5.818, 6.63, 0.555], [0.869, 6.676, 7.188], [9.543, 1.574, 2.757], [4.467, 2.487, 5.924], [9.083, 6.069, 2.278], [3.833, 7.325, 2.746], [9.274, 9.87, 6.051], [6.593, 10.526, 5.086], [6.548, 7.872, 3.534], [10.112, 3.434, 0.062], [4.161, 6.899, 9.607], [2.84, 8.187, 7.723], [2.461, 3.73, 7.273], [8.672, 1.492, 5.394], [2.485, 2.676, 3.885]], "Si": [[6.268, 2.734, 8.915], [5.996, 3.901, 2.743]], "Y": [[0.861, 4.906, 0.351], [2.994, 4.937, 3.216], [5.626, 0.816, 6.652], [8.427, 2.752, 1.225], [4.63, 9.314, 3.699], [0.942, 7.846, 9.182], [7.996, 6.381, 7.222], [9.187, 3.564, 8.959]]}}, "run_times": ["melt and quench on the learned potential PET-MAD-S 1.6 (with VASP's single points, to correct its pressure), 6 runs (97 to 102 atoms): 7,906 to 17,870 s each on 4 vCPUs (AMD EPYC).", "r²SCAN+rVV10 relaxation in VASP, 6 runs (97 to 102 atoms): 402 to 1,703 s each on 16 vCPUs (AMD EPYC, Intel Xeon).", "r²SCAN response to a field in VASP, 4 runs (97 to 102 atoms): 1,868 to 3,359 s each on 16 vCPUs (AMD EPYC, Intel Xeon).", "r²SCAN+rVV10 force constants in VASP, 4 runs (97 to 102 atoms): 589 to 887 s each on 16 vCPUs (AMD EPYC, Intel Xeon).", "r²SCAN+rVV10 elastic constants in VASP, 6 runs (97 to 102 atoms): 1,037 to 1,688 s each on 16 vCPUs (AMD EPYC).", "HSE06 levels in VASP, 4 runs (97 to 102 atoms): 201 to 364 s each on 16 vCPUs (AMD EPYC, Intel Xeon).", "r²SCAN optical spectrum in VASP, 4 runs (97 to 102 atoms): 549 to 842 s each on 16 vCPUs (AMD EPYC, Intel Xeon)."]}